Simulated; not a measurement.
{"series": "Mean threshold displacement energies in the α-quartz structure", "what_changes": "the crystal and the struck atom", "about": "These values are gathered from the members' own records, and the series may have further members that aren't given here. A pair of members is compared in the methods that have both. The methods disagree on it if two put it in opposite orders, each by more than any stated margin, and it's otherwise too close to tell if one is within that margin. Signs are counted likewise. A percentage is null where the mean size is within the margin. Agreement between methods doesn't show that they're right.", "quantities": [{"quantity": "the mean over random directions of the threshold for any lasting damage, in eV", "methods_and_checks": ["Molecular dynamics in r²SCAN, in VASP, from rest, in cells of about 140 to 200 atoms. The damage may be among any of the crystal's elements, and not only the struck one. In oxides this method missed its check against measurements. It sets r²SCAN's least threshold for a vacancy and an interstitial, over 10 to 16 directions, against one study's least threshold for each atom, as measured by irradiation with electrons: Al in Al2O3, 16.4 against 18 eV (−9%, Radiation Effects 74, 181 (1983)); O in Al2O3, 21.6 against 76 eV (−72%, Radiation Effects 74, 181 (1983)); O in MgO, 19.7 against 49 eV (−60%, J. Chem. Phys. 90, 807 (1989)). Other measurements for O in Al2O3 run from 40 to 90 eV. The median error is 60%, against a pass mark of 25%. Of the 3 pairs whose measured values differ by a factor of 1.5 or more, 3 are in the right order, against a mark of 80%, and the error in their log ratios is 81% of those ratios' size, against a mark of 50%. That is 3 of the 6 atoms that were planned, and the rest were left out for their cost and their little use in chips. Our damage may be among any element and has to last only a picosecond or less, whereas a measurement is put down to one element, and sees only defects that last far longer. The cause of the miss isn't known. These lowest pairs were each run for 0.5 ps at about 280 K and at 890 K. That of O in Al2O3 healed in one of its two runs, but the next lowest, at 23.7 eV, lasted, as did the other two."], "members": [{"member": "O, bonded to 2 Si, in SiO2 (α-quartz structure)", "note": "It's the mean of only 6 directions, with a standard error of 16%.", "r²SCAN": 20.2}, {"member": "Si, bonded to 4 O, in SiO2 (α-quartz structure)", "note": "It's the mean of only 6 directions, with a standard error of 5%. In 1 of its 6 directions, the kick empties a site of another element, and none of Si.", "r²SCAN": 34.4}]}, {"quantity": "the mean over random directions of the threshold for a vacancy and an interstitial, in eV", "methods_and_checks": ["Molecular dynamics in r²SCAN, in VASP, from rest, in cells of about 140 to 200 atoms. The damage may be among any of the crystal's elements, and not only the struck one. In oxides this method missed its check against measurements. It sets r²SCAN's least threshold for a vacancy and an interstitial, over 10 to 16 directions, against one study's least threshold for each atom, as measured by irradiation with electrons: Al in Al2O3, 16.4 against 18 eV (−9%, Radiation Effects 74, 181 (1983)); O in Al2O3, 21.6 against 76 eV (−72%, Radiation Effects 74, 181 (1983)); O in MgO, 19.7 against 49 eV (−60%, J. Chem. Phys. 90, 807 (1989)). Other measurements for O in Al2O3 run from 40 to 90 eV. The median error is 60%, against a pass mark of 25%. Of the 3 pairs whose measured values differ by a factor of 1.5 or more, 3 are in the right order, against a mark of 80%, and the error in their log ratios is 81% of those ratios' size, against a mark of 50%. That is 3 of the 6 atoms that were planned, and the rest were left out for their cost and their little use in chips. Our damage may be among any element and has to last only a picosecond or less, whereas a measurement is put down to one element, and sees only defects that last far longer. The cause of the miss isn't known. These lowest pairs were each run for 0.5 ps at about 280 K and at 890 K. That of O in Al2O3 healed in one of its two runs, but the next lowest, at 23.7 eV, lasted, as did the other two."], "members": [{"member": "O, bonded to 2 Si, in SiO2 (α-quartz structure)", "note": "It's the mean of only 6 directions, with a standard error of 20%.", "r²SCAN": 21.3}, {"member": "Si, bonded to 4 O, in SiO2 (α-quartz structure)", "note": "It's the mean of only 6 directions, with a standard error of 11%. In 1 of its 6 directions, the kick empties a site of another element, and none of Si.", "r²SCAN": 42.3}]}]}